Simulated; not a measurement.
{"formula": "Fe4Te3Se", "space_group": "Cmm2", "property": "altermagnetism and spin splitting", "method": {"name": "r²SCAN+rVV10", "program": "dft", "known_error": "Its classing of a given order agreed with a second analysis for all 137 antiferromagnets in our tests, so it is as sure as the calculated order and structure."}, "notes": ["The values leave out spin–orbit coupling.", "The remaining notes are on the crystal's structure and ground state.", "In square sheets of Fe in tetrahedra, r²SCAN gives moments that are too large, and often a gap. Real crystals with such sheets are mostly metals, with smaller moments or, as in FeSe and LiFeAs, no magnetic order.", "r²SCAN+rVV10 can choose the wrong magnetic order, or give one to a crystal that really has none."], "values": {"is_altermagnet": false, "largest_spin_moment_within_a_sphere_μB": 3.05, "best_other_order_less_best_altermagnet_meV_per_magnetic_atom": -246}, "structure": {"cell": {"a": 5.472, "b": 5.824, "c": 12.073}, "sites": [["Fe", "4c", 0.25, 0.25, 0], ["Fe", "4c", 0.25, 0.25, 0.4825], ["Te", "2a", 0, 0, 0.1386], ["Te", "2a", 0, 0, 0.6215], ["Te", "2b", 0, 0.5, 0.861], ["Se", "2b", 0, 0.5, 0.3675]], "relaxed_in": "r²SCAN+rVV10", "starting_structure": "a calculated one from the Materials Project"}, "ground_state": {"method": "r²SCAN+rVV10", "program": "dft", "energy_above_hull_meV_per_atom": 1, "magnetic_order": "antiferromagnetic"}, "notes_on_the_results": {"notes": ["In the calculated order, spins are parallel out to 2.74 Å, and opposed in all of the Fe1–Fe1 pairs at 2.91 Å and in all of the Fe2–Fe2 pairs at 2.91 Å. An element's sites are numbered as they come in the structure. The real crystal's pattern can be another.", "It isn't an altermagnet, since a translation takes one spin's atoms to the other's, which makes the two spins' bands the same at every k-point. Of the orders that were searched, the best altermagnet lies 246 meV per Fe higher. That compares the best order of each sort on the structure and k-points of the search's rougher runs, and so leaves out what each gains by relaxing.", "The remaining notes are on the crystal's structure and ground state.", "The crystal's relaxation began in space group P4mm with 8 atoms in the primitive cell, and didn't keep that symmetry."]}}